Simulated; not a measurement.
{"formula": "Ca2Ag3InSn4", "space_group": "P-4m2", "property": "relaxed structure and formation energy", "method": {"name": "r²SCAN", "program": "dft", "known_error": "On alloys and other crystals with few anions or none in our tests, it missed measured formation enthalpies by 0.05 eV per atom and volumes by 1.5% on average. Its competing phases and elements may have used any of our builds. Put on one zero, their energies agreed within 0.13 meV per atom in nine of ten, but about one magnetic run in fifty ended in another state."}, "notes": ["A learned potential took the relaxation's first steps, and DFT finished it. No distortion of lower symmetry was looked for, except any that an order of spins or orbitals brings, so the crystal may be unstable against one.", "The values with spin–orbit coupling rest on a further run, with no atom moved. All the others leave it out.", "The hull is built from a list of measured and predicted phases of these elements, in the same method. Most of those were relaxed by a learned potential and then loosely by DFT, which in a few left the potential's cell as it was.", "In our tests the cohesive energies of 22 transition metals missed by 0.4 eV per atom on average, and a compound carries its elements' errors in proportion.", "The states at the Fermi level are averaged over about 0.1 eV.", "A label such as Ag1 counts that element's sites, in the structure's order.", "The formation energy is relative to fcc Ca, fcc Ag, tetragonal In and grey Sn.", "Our list of phases has no other structure of this formula, so none was compared.", "r²SCAN puts grey tin, the reference for Sn, about 0.1 eV per atom too far below white tin, the metal (against the real difference in Mehl et al., arXiv:2010.07168). So a metal's formation energy can be about 0.1 eV too high for each Sn atom, as our fit to measured intermetallics also finds, with a wide scatter. That changes its energy above the hull only where elemental Sn is a competing phase."], "structure": {"cell": {"a": 4.492, "c": 12.418}, "sites": [["Ca", "2g", 0, 0.5, 0.2567], ["Ag", "1a", 0, 0, 0], ["Ag", "2g", 0, 0.5, 0.6411], ["In", "1b", 0.5, 0.5, 0], ["Sn", "1c", 0.5, 0.5, 0.5], ["Sn", "1d", 0, 0, 0.5], ["Sn", "2g", 0, 0.5, 0.855]], "relaxed_in": "r²SCAN", "before_relaxation": {"source": "a guess, made by putting other elements into a known structure and scaling its cell", "space_group": "P-4m2", "cell": {"a": 4.649, "c": 11.723}, "sites": [["Ca", "2g", 0, 0.5, 0.2509], ["Ag", "1a", 0, 0, 0], ["Ag", "2g", 0, 0.5, 0.6318], ["In", "1b", 0.5, 0.5, 0], ["Sn", "1c", 0.5, 0.5, 0.5], ["Sn", "1d", 0, 0, 0.5], ["Sn", "2g", 0, 0.5, 0.8604]]}}, "values": {"formation_energy_eV_per_atom": -0.314, "energy_above_hull_meV_per_atom": 38, "cohesive_energy_eV_per_atom": 3.14, "band_gap_eV": 0.0, "states_at_fermi_level_per_eV_per_atom": 0.21, "unenhanced_sommerfeld_coefficient_mJ_per_K2_per_mol_of_atoms": 0.5, "density_g_per_cm3": 6.58, "volume_Å3_per_atom": 25.06, "magnetic_order": "none", "formation_energy_with_spin_orbit_eV_per_atom": -0.315, "band_gap_with_spin_orbit_eV": 0.0, "states_at_fermi_level_with_spin_orbit_per_eV_per_atom": 0.21, "dimensions_of_bonding": 3, "is_polar": false, "nearest_neighbours_Å": {"Ag–Sn": 2.66, "In–Sn": 2.88, "Ca–Ag": 3.42}, "neighbours": {"Ca": "6 Ag (4 at 3.42 and 2 at 3.90 Å), 8 Sn (4 at 3.47 and 4 at 3.76 Å) and 2 In at 3.90 Å", "Ag1": "4 Sn at 2.88 Å, 4 In at 3.18 Å and 4 Ca at 3.90 Å", "Ag2": "5 Sn (1 at 2.66 and 4 at 2.85 Å) and 4 Ca at 3.42 Å", "In": "4 Sn at 2.88 Å, 4 Ag at 3.18 Å and 4 Ca at 3.90 Å", "Sn1 and Sn2": "4 Ag at 2.85 Å, 4 Sn at 3.18 Å and 4 Ca at 3.76 Å [distorted cuboctahedron]", "Sn3": "3 Ag (1 at 2.66 and 2 at 2.88 Å), 2 In at 2.88 Å and 4 Ca at 3.47 Å"}, "lowest_mixture_of_other_formulas": [{"formula": "CaAgSn", "space_group": "P-6m2", "share_of_atoms": 0.554, "formation_energy_eV_per_atom": -0.564, "structure_is_by_analogy": true}, {"formula": "Sn", "share_of_atoms": 0.215}, {"formula": "CaAg6In6", "space_group": "Immm", "share_of_atoms": 0.2, "formation_energy_eV_per_atom": -0.192, "structure_is_from": "Alexandria"}, {"formula": "Ag3In", "space_group": "Pmmn", "share_of_atoms": 0.031, "formation_energy_eV_per_atom": -0.054, "structure_is_by_analogy": true}], "energy_above_that_mixture_meV_per_atom": 38}, "notes_on_the_results": {"notes": ["No lower state came from starting with parallel spins."]}, "run_times": {"relaxation_and_ground_state": ["The learned potential PET-MAD, first guess at the structure, which DFT may not use (10 atoms): 10 s on 4 vCPUs (Intel Xeon).", "r²SCAN single point, 5 runs (10 atoms): from 12 s (128 k-points, light settings) to 28 s (384 k-points) on 4 vCPUs (AMD EPYC), summing to 93 s.", "r²SCAN relaxation (10 atoms, 144 k-points, 5 steps): 33 s on 4 vCPUs (AMD EPYC).", "r²SCAN single point with band energies (10 atoms, 196 k-points, bands at 111 k-points): 14 s on 16 vCPUs (AMD EPYC).", "r²SCAN single point with density of states (10 atoms, 147 k-points, 1,176-point k-mesh for the density of states): 17 s on 16 vCPUs (AMD EPYC).", "r²SCAN+SOC single point with density of states (10 atoms, 147 k-points, 1,176-point k-mesh for the density of states): 61 s on 16 vCPUs (AMD EPYC).", "Together these used 34 vCPU-minutes."]}}